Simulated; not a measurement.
{"formula": "Mo0.75Zr0.25Se2", "space_group": "R3m", "property": "random alloy", "of": {"alloy": "Mo1-xZrxSe2", "x": 0.25}, "method": {"name": "r²SCAN+rVV10 on a special quasirandom cell of 60 atoms, at 0 K and without the entropy of mixing", "program": "The DFT code, and icet 4.0 for the arrangement", "known_error": "We have no test on such alloys, and in our tests on eight alloys of two metals, the mixing energy missed the measured or fitted one by 17 meV per atom on average, and by 48 in Cu–Au."}, "notes": ["In our tests on metals, r²SCAN made strong magnets' moments 14% too large on average, and gave moments to many that have no magnetic order, which can also shift a mixing energy.", "Without a U, r²SCAN's gap in a compound with moments on an open d shell can be several times too narrow, or missing.", "The distances are means over each shared site's 6 nearest atoms.", "The formation energy is relative to bcc Mo, ω-Zr (lower in r²SCAN+rVV10 than its usual form) and trigonal Se."], "caution": "Some of these results are doubtful; see the notes after them.", "values": {"mixing_energy_meV_per_atom": 63.7, "interaction_parameter_eV_per_shared_site": 1.019, "formation_energy_eV_per_atom": -0.852, "net_spin_moment_μB_per_atom": 0.02, "mean_sizes_of_spin_moments_in_atomic_spheres_μB": {"Mo": 0.13}, "density_g_per_cm3": 6.48, "volume_Å3_per_atom": 21.59, "volume_above_vegards_law_percent": -1.1, "mean_nearest_neighbour_distances_Å": {"Mo–Se": 2.54, "Zr–Se": 2.66}}, "structure": {"cell": {"a": 3.411, "c": 19.283}, "sites": [[{"Mo": 0.75, "Zr": 0.25}, "3a", 0, 0, 0], ["Se", "3a", 0, 0, 0.2477], ["Se", "3a", 0, 0, 0.4192]], "relaxed_in": "r²SCAN+rVV10", "starting_structure": "one between the relaxed MoSe2 and ZrSe2, both begun in the structure of MoSe2, which is a calculated one from the Open Quantum Materials Database"}, "ground_state": {"method": "r²SCAN+rVV10", "program": "dft", "energy_above_hull_meV_per_atom": 106}, "notes_on_the_results": {"notes": ["The cell has no gap in r²SCAN+rVV10, so HSE06 wasn't run.", "By a learned potential, ZrSe2 would distort in this structure and gain 2 meV per atom. Its energy and volume leave that out, while the alloy's cell was free to distort, so the mixing energy may be too low, and the departure from Vegard's law may be the distortion's.", "Among measured and predicted phases the hull is of MoSe2 (R3m) and ZrSe2 (P-3m1), and lies 42 meV per atom below the end members in this structure, from which the mixing energy is taken.", "The mixing energy takes the end members on the cell's own k-points, and would be 63.7 meV per atom with them on their usual meshes. In our tests on small cells of metals, the k-points left errors of up to 4 meV per atom in the mixing energy.", "Neither end member was found to have moments, and the cell was started with parallel spins on Zr. Another cell, which was started without spin, gave a mixing energy of 64.0 meV per atom, at x = 0.25. No other start was tried, so a lower state may exist.", "Of its spins, 2 of the 4 on Mo ended against the net moment, and none had turned over.", "The structure is the supercell's average, in MoSe2's symmetry, and the atoms lie up to 0.21 Å from its sites. A learned potential took the relaxation's first steps, and DFT finished it."]}, "run_times": {"this_property": ["r²SCAN+rVV10 single point, 2 runs (3 atoms): 5 s (196 k-points, spin-polarised) and 31 s (1,800 k-points) on 4 vCPUs (AMD EPYC).", "r²SCAN+rVV10 relaxation, 3 runs (3 atoms): from 3 s (196 k-points, 2 steps) to 7 s (722 k-points, 4 steps) on 4 vCPUs (AMD EPYC), summing to 15 s.", "r²SCAN+rVV10 single point with band energies, 3 runs (3 atoms, 196 k-points): from 3 s (bands at 19 k-points) to 5 s (bands at 112 k-points) on 4 vCPUs (AMD EPYC), summing to 11 s.", "The learned potential PET-MAD, first guess at the structure, which DFT may not use (3 atoms): 11 s on 4 vCPUs (AMD EPYC).", "r²SCAN+rVV10 single point, 7 runs (3 atoms): from 6 s (196 k-points, light settings) to 30 s (1,800 k-points) on 4 vCPUs (AMD EPYC), summing to 75 s.", "r²SCAN+rVV10 single point, 4 runs (60 atoms): from 1.7 min (48 k-points) to 7.8 min (90 k-points, spin-polarised) on 16 vCPUs (AMD EPYC), summing to 18 min.", "r²SCAN+rVV10 relaxation, 4 runs (3 atoms): from 9 s (196 k-points, 5 steps) to 12 s (500 k-points, 4 steps) on 4 vCPUs (AMD EPYC), summing to 42 s.", "r²SCAN+rVV10 relaxation, 2 runs (60 atoms, 3×3×3 k-mesh): 2.8 min (6 steps) and 10 min (spin-polarised, 7 steps) on 16 vCPUs (AMD EPYC).", "r²SCAN+rVV10 single point with band energies, 3 runs (3 atoms, 338 k-points): from 8 s (bands at 31 k-points) to 11 s (bands at 181 k-points) on 4 vCPUs (AMD EPYC), summing to 28 s.", "The learned potential PET-OMat, relaxations of the shaken end members, with the choice of their supercell (60 atoms): 2.1 min on 4 vCPUs (AMD EPYC).", "icet and the learned potential PET-OMat, search for a special quasirandom structure, and its relaxation to start DFT from (60 atoms): 68 s on 4 vCPUs (AMD EPYC).", "r²SCAN+rVV10 relaxation, unconverged, 2 runs (60 atoms, 3×3×3 k-mesh, 6 steps): 3.9 min and 15 min (spin-polarised) on 16 vCPUs (AMD EPYC).", "Together these used 14 vCPU-hours.", "Its runs, timed or not, include those on its pure end members."]}}